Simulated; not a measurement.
{"formula": "SrPdP", "space_group": "Pmc2_1", "property": "band gap", "method": {"name": "HSE06, without phonons or spin–orbit coupling, but for the values that name the coupling", "program": "dft", "known_error": "In our tests on nine compounds of Pd, Pt or Ir without moments, none an oxide, fluoride or chloride, HSE06 missed the measured gap by 0.3 eV on average, either way."}, "notes": ["HSE06's band edges were sought on its k-mesh, at points where the ground state's bands lie at or near their edges, and where its own levels pointed to a narrower gap. So a place that symmetry doesn't fix is usually taken from those bands, and is only rough.", "The change that spin–orbit coupling makes to the gap is from HSE06 made self-consistent with it.", "Coordinates of k are in the reciprocal axes of the conventional cell."], "caution": "The crystal's structure or ground state is in some doubt; see the notes after the results.", "values": {"band_gap_eV": 0.57, "gap_type": "indirect, but nearly direct", "valence_top_at": "near k = (0, 0.31, 0)", "conduction_bottom_at": "near k = (0, 0.38, 0)", "least_direct_gap_eV": 0.59, "least_direct_gap_at": "near k = (0, 0.38, 0)", "band_gap_with_spin_orbit_eV": 0.5, "gap_type_with_spin_orbit": "indirect", "least_direct_gap_with_spin_orbit_eV": 0.53}, "structure": {"cell": {"a": 4.563, "b": 8.48, "c": 6.821}, "sites": [["Sr", "2a", 0, 0.0979, 0], ["Sr", "2a", 0, 0.3749, 0.4517], ["Pd", "2b", 0.5, 0.153, 0.6872], ["Pd", "2b", 0.5, 0.3447, 0.0849], ["P", "2b", 0.5, 0.1223, 0.3245], ["P", "2b", 0.5, 0.4176, 0.7604]], "relaxed_in": "r²SCAN", "starting_structure": "a calculated one from the Alexandria database"}, "ground_state": {"method": "r²SCAN", "program": "dft", "energy_above_hull_meV_per_atom": 17, "band_gap_eV": 0.1, "magnetic_order": "none"}, "notes_on_the_results": {"notes": ["At their nearest, the two edges' k-points lie 0.06 Å⁻¹ apart.", "The remaining notes are on the crystal's structure and ground state.", "The crystal lies 17 meV per atom above another structure of this formula, one built by analogy with a form of SrPdAs, in space group P6_3/mmc."]}, "run_times": {"this_property": ["HSE06 single point with band energies, 11 runs (12 atoms): from 17 s (45 k-points, bands at 12 k-points) to 91 s (72 k-points, bands at 7 k-points) on 16 vCPUs, summing to 6.8 min.", "r²SCAN+SOC single point with band energies (12 atoms, 54 k-points, with a search for the band edges over many further k-points): 67 s on 16 vCPUs (Intel Xeon).", "HSE06+SOC single point with band energies, 4 runs (12 atoms, 45 k-points): from 1.7 min (bands at 3 k-points) to 7.5 min (bands at 12 k-points) on 32 vCPUs (Intel Xeon), summing to 17 min.", "Together these used 11 vCPU-hours."]}}